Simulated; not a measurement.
{"formula": "Tl3CeBr7", "space_group": "Cm", "property": "orbital make-up of the electronic states", "method": {"name": "r²SCAN+rVV10, with Löwdin's projections of the states", "program": "our DFT code", "known_error": "In our tests on 61 crystals, our DFT code and VASP agreed within 0.05 eV on a centre and 1 point on a share nine times in ten, but another choice of orbitals often changes a share by 10 to 60% of itself, and typically moves a centre by 0.1 eV, or by 0.3 for an early metal's d and 0.7 for a metal's p."}, "notes": ["Our DFT code projects the states on free atoms' orbitals, made orthogonal by Löwdin's method, and our own script averages over energy, so counts and shares are approximate.", "A shell's centre is the mean energy of the middle 80% of its filled states, over all its element's atoms, and its marks are the means around their 10% and 90% points. Its count includes its share of the bonds, so a formally empty shell has one too.", "Energies are from the valence-band top, and states are counted down to −12 eV, or −17 for Tl 6s, Tl 6p, Ce 5d and Br 4p. A shell may have gaps between its marks, so its centre is a mean and needn't be a level. Weight in a distant band can pull a mark far out, and the centre too.", "The shares of the highest filled and the lowest empty state are means over any states that are degenerate with them. Those within 0.3 eV can differ, since a flatter band nearby can outweigh that state.", "The rest of the states lies in shells that aren't named, such as most elements' outer s, or in no orbital, as between the atoms. Most metals' empty p shells aren't projected on, so their neighbours' counts and shares take in part of that weight.", "The d shell of Ce is wide enough to take in part of the neighbours' states, so its weight in the filled states can be too high.", "These states are calculated without spin–orbit coupling, which would split Br 4p, Ce 4f and Tl 6p.", "The remaining notes are on the crystal's structure and ground state.", "r²SCAN leaves the 4f electron of trivalent Ce at the Fermi level, which can make an insulator a metal. A partly filled 4f shell has several states in r²SCAN, and a calculation can end in one that is up to 0.1 eV per atom above the lowest.", "Without spin–orbit coupling, the gap in r²SCAN+rVV10 of a halide of Tl or Pb is typically about 10% too narrow.", "With spin–orbit coupling a gap in r²SCAN+rVV10 is usually too narrow, so it needn't be nearer the real one than the gap without."], "caution": "The crystal's structure or ground state is in some doubt; see the notes after the results.", "structure": {"cell": {"a": 11.193, "b": 9.62, "c": 8.896, "beta": 127.16}, "sites": [["Tl", "2a", 0, 0, 0], ["Tl", "4b", 0.0121, 0.2976, 0.6142], ["Ce", "2a", 0.571, 0, 0.1714], ["Br", "2a", 0.3546, 0, 0.2357], ["Br", "2a", 0.731, 0, 1.0241], ["Br", "2a", 0.8886, 0, 0.5339], ["Br", "4b", 0.1278, 0.229, 0.3411], ["Br", "4b", 0.3737, 0.1825, 0.8565]], "relaxed_in": "r²SCAN+rVV10", "starting_structure": "a calculated one from the Alexandria database"}, "values": {"filled_shells": {"Tl 6s": {"electrons_per_atom": 1.9, "centre_eV": -3.42, "lower_mark_eV": -4.8, "upper_mark_eV": -0.4}, "Tl 6p": {"electrons_per_atom": 0.8, "centre_eV": null, "lower_mark_eV": null, "upper_mark_eV": -1.0}, "Ce 5d": {"electrons_per_atom": 2.0, "centre_eV": null, "lower_mark_eV": null, "upper_mark_eV": -1.3}, "Ce 4f": {"electrons_per_atom": 1.0, "centre_eV": -1.03, "lower_mark_eV": -2.0, "upper_mark_eV": -0.2}, "Br 4p": {"electrons_per_atom": 5.3, "centre_eV": -1.63, "lower_mark_eV": -3.1, "upper_mark_eV": -0.4}}, "shares_within_0.3_eV_of_the_valence_band_top_percent": {"Br 4p": 77, "Tl 6s": 16, "Ce 4f": 4, "Tl 6p": 2, "Ce 5d": 1, "the rest": 1}, "shares_within_0.3_eV_of_the_conduction_band_bottom_percent": {"Ce 4f": 93, "Br 4p": 6}, "shares_of_the_highest_filled_state_percent": {"Br 4p": 89, "Tl 6s": 9, "Ce 5d": 1, "Tl 6p": 1, "Ce 4f": 1, "the rest": 1}, "shares_of_the_lowest_empty_state_percent": {"Ce 4f": 97, "Br 4p": 2}}, "ground_state": {"method": "r²SCAN+rVV10", "program": "our DFT code", "energy_above_hull_meV_per_atom": 62, "magnetic_order": "none"}, "notes_on_the_results": {"notes": ["Part of Tl 6p lies far down, among the s bands, which pull its lower mark down to −13.9 eV, and can pull its centre too, which comes out at −3.98 eV, so neither is given as a value.", "Part of Ce 5d lies far down, among the s bands, which pull its lower mark down to −13.6 eV, and can pull its centre too, which comes out at −3.49 eV, so neither is given as a value.", "The remaining notes are on the crystal's structure and ground state.", "The crystal's relaxation moved far from the starting structure.", "Its Ce comes out tetravalent, with no moment, which is doubtful in a compound without N, O, F or Cl: in our tests Ce was trivalent in all 30 such compounds that had a gap and a measured structure, though most of their formulas ask for that. So the real crystal, if it exists, may have moments on Ce, and then a narrower gap or none, whatever the method's usual error."]}, "run_times": {"this_property": ["Our DFT code, r²SCAN+rVV10 single point with density of states (11 atoms, 5×5×5 k-mesh, 9×9×9 k-mesh for the density of states): 43 s on 16 vCPUs (AMD EPYC)."]}}